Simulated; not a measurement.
{"property": "binding energies and charge levels of a defect pair", "host": "wurtzite GaN", "formula": "GaN", "space_group": "P6_3mc", "defect": "Mg on a site of Ga next to Mn on a site of Ga", "symbol": "Mg_Ga–Mn_Ga", "method": "The defects' values and the gaps are calculated by DFT, and not measured. The main ones are the hybrid HSE06's, with r²SCAN's beside them where those were obtained. The program is the DFT code, a plane-wave PAW code, at 420 eV, with one mean-value k-point in each supercell. In every functional the cell is held at r²SCAN's lattice, and the host's sites and the distances between them are r²SCAN's. At each charge r²SCAN relaxed many starts in the small cell (sites, bonds made or broken, spins and random moves), and the best of those in the main cell. HSE06 then relaxed the best few at the charges that might be stable, with further starts where a carrier might settle on one atom. Charged cells have Kumagai and Oba's correction (Phys. Rev. B 89, 195205), by our own code, with the static permittivity. Band edges are the perfect crystal's in the same functional, a hybrid's from a coarse mesh plus r²SCAN's change to a fine one, and they aren't shifted to the measured gap. As a check of the size, r²SCAN's lowest structures were relaxed again in the large cell. There is no spin–orbit coupling, dispersion term or vibrational energy. Each run's spin is collinear and fixed. Open shells with no net spin were tried only on dangling bonds in a covalent crystal, or where some moments had turned over by themselves. Holes on separate anions were mostly tried only with parallel spins, so their net spin is undecided.", "known_error": "Against 60 measured levels of pairs, most of them in Si and none a deep one in an oxide, this method's HSE06 missed by 0.09 eV on average and by at most 0.42, so close levels or spins may be in the wrong order, and 14 of the 60 came out metastable or at or beyond a band's edge. Against 18 measured binding energies HSE06 missed by 0.21 eV on average and by at most 0.74, nearly always binding too strongly. Other functionals' values weren't checked against measurements. Levels in wide-gap oxides and nitrides are probably less sure, since they move with the share of exact exchange. The large cell moved about 95% of r²SCAN's levels and bindings by 0.09 eV or less, though it tends to move a layered host's further. Searching 61 defects again, with three times the random moves, found a lower state in HSE06 for 5 of them, by 0.2 to 0.5 eV, and at 7 of 183 stable charges.", "definitions": "The two parts are nearest neighbours of their kinds of site, and an interstitial lies beside its partner or on an atom beside it. A binding energy is the separate parts' energy less the pair's, so it's positive where they attract. At a fixed charge the parts share it in the cheapest way that their counted states allow, which may leave a hole (h⁺) or an electron (e⁻) to the crystal. At a given Fermi level each has its own stable charge, and electrons come and go at that level. A neutral defect is the lowest of its neutral state and its charged ones with their carriers given to the crystal, at the band's edge or self-trapped. Each charge has the lowest sites, shape and spin that were found for it, so a level may join states on unlike sites. Levels are thermodynamic. Stable charges, structures and unlabelled values are HSE06's. A level at or just beyond an edge is of a localised state, and may lie inside the real gap, above all where HSE06's is too narrow. Another functional's values are for the same charges, from its own valence band, and may lie outside its own gap. They're left out where no such state was obtained in it, or its lowest isn't counted. A state isn't counted if a carrier has over 30% of its weight spread on the far half of the atoms, so shallow, hydrogen-like levels are missing, and such a donor or acceptor shows as charged across the gap. Nor is one in which the host breaks down at an extreme charge, by joining its anions with more holes than the parts bring or by further atoms leaving their sites, though most that have a milder charge's shape do count, as do most pairs with v_O at +2. Such states weren't searched in full. A state's energy is its cell's less the perfect cell's, with its electrons exchanged at the valence band's top and no reservoir for its atoms. Its nearest atoms are in Å from its middle. An atom's moment is the spin in its share of the cell, which can be a neighbour's dangling bond's. A small v is a vacancy.", "notes_with_values_in_HSE06_unless_they_name_another_method": [], "band_gap_eV": {"HSE06": 3.2, "r2SCAN": 2.35}, "binding_energies": {"at_fixed_charge": [{"reaction": "Mg_Ga(-1) + Mn_Ga(+2) → Mg_Ga–Mn_Ga(+1)", "binding_eV": {"HSE06": 1.05, "r2SCAN": 1.02, "r2SCAN_in_the_large_cell": 1.01}}, {"reaction": "Mg_Ga(-1) + Mn_Ga(+1) → Mg_Ga–Mn_Ga(0)", "binding_eV": {"HSE06": 0.64, "r2SCAN": 0.61, "r2SCAN_in_the_large_cell": 0.61}}, {"reaction": "Mg_Ga(-1) + Mn_Ga(0) → Mg_Ga–Mn_Ga(-1)", "binding_eV": {"HSE06": 0.18, "r2SCAN": 0.17, "r2SCAN_in_the_large_cell": 0.18}}, {"reaction": "Mg_Ga(-1) + Mn_Ga(-1) → Mg_Ga–Mn_Ga(-2)", "binding_eV": {"HSE06": -0.49, "r2SCAN": -0.47, "r2SCAN_in_the_large_cell": -0.46}}], "by_fermi_level_in_HSE06": [{"fermi_level": "the valence band's top", "reaction": "Mg_Ga(0) + Mn_Ga(+2) + e⁻ → Mg_Ga–Mn_Ga(+1)", "binding_eV": {"HSE06": 0.92}}, {"fermi_level": "mid-gap", "reaction": "Mg_Ga(-1) + Mn_Ga(0) → Mg_Ga–Mn_Ga(-1)", "binding_eV": {"HSE06": 0.18}}, {"fermi_level": "the conduction band's bottom", "reaction": "Mg_Ga(-1) + Mn_Ga(-1) → Mg_Ga–Mn_Ga(-2)", "binding_eV": {"HSE06": -0.49}}], "between_neutral_defects_in_HSE06": {"binding_eV": {"HSE06": 1.37}, "with_their_carriers_in_the_crystal": []}}, "stable_charges_in_HSE06": [1, 0, -1, -2], "charge_transition_levels": [{"transition": "(+1/0)", "above_valence_band_eV": {"HSE06": 0.85, "r2SCAN": 0.8, "r2SCAN_in_the_large_cell": 0.8}, "below_conduction_band_in_HSE06_eV": 2.34}, {"transition": "(0/-1)", "above_valence_band_eV": {"HSE06": 1.32, "r2SCAN": 1.24, "r2SCAN_in_the_large_cell": 1.23}, "below_conduction_band_in_HSE06_eV": 1.88}, {"transition": "(-1/-2)", "above_valence_band_eV": {"HSE06": 2.27, "r2SCAN": 2.06, "r2SCAN_in_the_large_cell": 2.06}, "below_conduction_band_in_HSE06_eV": 0.93}], "parts_alone": {"Mg_Ga": {"stable_charges_in_HSE06": [0, -1], "charge_transition_levels": [{"transition": "(0/-1)", "above_valence_band_eV": {"HSE06": 0.13}, "below_conduction_band_in_HSE06_eV": 3.07}]}, "Mn_Ga": {"stable_charges_in_HSE06": [2, 1, 0, -1], "charge_transition_levels": [{"transition": "(+2/+1)", "above_valence_band_eV": {"HSE06": 0.44, "r2SCAN": 0.38, "r2SCAN_in_the_large_cell": 0.4}, "below_conduction_band_in_HSE06_eV": 2.76}, {"transition": "(+1/0)", "above_valence_band_eV": {"HSE06": 0.86, "r2SCAN": 0.81, "r2SCAN_in_the_large_cell": 0.8}, "below_conduction_band_in_HSE06_eV": 2.34}, {"transition": "(0/-1)", "above_valence_band_eV": {"HSE06": 1.6, "r2SCAN": 1.42, "r2SCAN_in_the_large_cell": 1.41}, "below_conduction_band_in_HSE06_eV": 1.6}]}}, "states": [{"method": "HSE06", "charge": 3, "stable_for_fermi_levels_eV": null, "net_spin_μB": 0, "structure": "One Mn lies on a 4-fold site of Ga, with 4 N at 1.65 to 1.73 Å. One Mg lies on a 4-fold site of Ga, with 4 N at 2.00 to 2.28 Å. Those two atoms are 3.30 Å apart.", "energy_eV": {"HSE06": 1748.208}, "of_which_Kumagai_Oba_correction_eV": 1.268}, {"method": "HSE06", "charge": 1, "stable_for_fermi_levels_eV": [0.0, 0.85], "net_spin_μB": 2, "structure": "One Mg lies on a 4-fold site of Ga, with 4 N at 2.02 to 2.14 Å. One Mn lies on a 4-fold site of Ga, with 4 N at 1.75 to 1.82 Å. Those two atoms are 3.19 Å apart. Its largest moments, in μB, are 2.14 on Mn.", "energy_eV": {"HSE06": 1746.153}, "of_which_Kumagai_Oba_correction_eV": 0.145, "nearest_atoms": ["Mg 0.00 -0.94 1.29", "Mn 0.00 0.94 -1.29", "N 0.00 1.04 0.46", "N 0.00 -0.78 -1.86", "N -1.49 1.80 -1.89", "N 1.49 1.80 -1.89", "N 1.67 -1.87 0.65", "N -1.67 -1.87 0.65", "N 0.00 -0.90 3.32"]}, {"method": "HSE06", "charge": 0, "stable_for_fermi_levels_eV": [0.85, 1.32], "net_spin_μB": 3, "structure": "One Mn lies on a 4-fold site of Ga, with 4 N at 1.81 to 1.94 Å. One Mg lies on a 4-fold site of Ga, with 4 N at 2.02 to 2.12 Å. Those two atoms are 3.18 Å apart. Its largest moments, in μB, are 3.02 on Mn.", "energy_eV": {"HSE06": 1747.006}, "of_which_Kumagai_Oba_correction_eV": 0, "nearest_atoms": ["Mn 0.81 -0.47 -1.29", "Mg -0.81 0.47 1.29", "N 0.90 -0.53 0.52", "N -0.73 0.44 -1.87", "N 2.36 0.50 -1.89", "N 0.76 -2.31 -1.88", "N -2.46 -0.51 0.66", "N -0.79 2.39 0.66", "N -0.79 0.45 3.33"]}, {"method": "HSE06", "charge": -1, "stable_for_fermi_levels_eV": [1.32, 2.27], "net_spin_μB": 4, "structure": "One Mn lies on a 4-fold site of Ga, with 4 N at 1.88 to 2.02 Å. One Mg lies on a 4-fold site of Ga, with 4 N at 2.03 to 2.09 Å. Those two atoms are 3.13 Å apart. Its largest moments, in μB, are 3.77 on Mn.", "energy_eV": {"HSE06": 1748.322}, "of_which_Kumagai_Oba_correction_eV": 0.174, "nearest_atoms": ["Mn 0.79 -0.46 -1.27", "Mg -0.79 0.46 1.27", "N 0.92 -0.53 0.61", "N 2.42 0.51 -1.90", "N 0.76 -2.35 -1.90", "N -0.86 0.50 -1.94", "N -2.47 -0.50 0.64", "N -0.80 2.39 0.64", "N -0.80 0.46 3.32"]}, {"method": "HSE06", "charge": -2, "stable_for_fermi_levels_eV": [2.27, 3.2], "net_spin_μB": 5, "structure": "One Mg lies on a 4-fold site of Ga, with 4 N at 2.01 to 2.05 Å. One Mn lies on a 4-fold site of Ga, with 4 N at 2.03 to 2.09 Å. Those two atoms are 3.17 Å apart. Its largest moments, in μB, are 4.52 on Mn.", "energy_eV": {"HSE06": 1750.592}, "of_which_Kumagai_Oba_correction_eV": 0.684, "nearest_atoms": ["Mg 0.00 -0.91 -1.29", "Mn 0.00 0.91 1.29", "N 0.00 -1.03 0.71", "N -1.67 -1.88 -1.96", "N 1.68 -1.88 -1.96", "N 0.00 1.02 -1.95", "N 1.70 1.90 0.62", "N -1.70 1.91 0.62", "N 0.00 0.92 3.39"]}], "search": {"charges_tried": [-3, -2, -1, 0, 1, 2, 3], "r2SCAN_relaxations_in_the_small_cell": 368, "r2SCAN_relaxations_in_the_main_cell": 22, "HSE06_relaxations": 16}, "host_crystal": {"lattice": "relaxed in r²SCAN", "primitive_cell_Å": ["3.1830 0.0000 0.0000", "-1.5915 2.7566 0.0000", "0.0000 0.0000 5.1833"], "atoms_Å": ["Ga 0.0000 1.8377 0.0001", "Ga 1.5915 0.9189 2.5917", "N 0.0000 1.8377 1.9530", "N 1.5915 0.9189 4.5447"], "static_permittivity_in_r2SCAN_xx_yy_zz": [9.6, 9.6, 10.6], "supercells": {"small": {"atoms": 72, "nearest_image_Å": 9.9}, "main": {"atoms": 156, "nearest_image_Å": 12.6, "matrix": [[3, -1, 1], [-2, -3, 2], [1, -2, -2]], "k_point": [0.23, 0.27, 0.25]}, "large": {"atoms": 312, "nearest_image_Å": 16.4}}}, "run_times": ["search of many r²SCAN relaxations, four at a time, in the small cell, 10 runs (72 atoms): 687 to 2,180 s each on 16 vCPUs (AMD EPYC).", "r²SCAN relaxation, in the main cell, 27 runs: 49 to 485 s each on 8 vCPUs (AMD EPYC, Intel Xeon).", "HSE06 band edges, in the primitive cell (4 atoms): 11 s on 32 vCPUs (AMD EPYC).", "r²SCAN band edges, in the primitive cell, 2 runs (4 atoms): 6 to 9 s each on 32 vCPUs (AMD EPYC).", "HSE06 relaxation, in the main cell, 17 runs: 6 to 29 s each on one H100.", "r²SCAN relaxation, in the large cell: 58 s on 32 vCPUs (AMD EPYC).", "r²SCAN relaxation, in the large cell, 4 runs: 9 to 11 s each on one H100."]}